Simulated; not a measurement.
{"formula": "Ba2SrNbO6", "space_group": "P2_1/c", "property": "Bader charges", "method": {"name": "r²SCAN, with Bader's analysis of the density", "program": "our DFT code", "known_error": "In our tests on over 100 crystals, our DFT code's and VASP's mean charges of an element differed by 0.01 e in the median, and by about 0.3 e at most, in perchlorates, where our DFT code's match a calculation with all the electrons."}, "notes": ["Sites are numbered by element in the order of the structure's list, and are given only where an element's atoms differ by 0.05 e or more.", "A Bader charge is not an oxidation state: in a salt it's usually smaller, and in an alloy it also counts how the atoms share the space.", "Our own script averages the atoms' charges, and gives any maximum of the density on a bond between two like atoms of a non-metal or metalloid to those atoms.", "Electrons between the atoms, as in an electride, count as an atom's unless the density has a maximum there.", "The remaining notes are on the crystal's structure and ground state.", "r²SCAN can give a metal moments that are too large, or that the real one lacks, and can choose the wrong order."], "caution": "The crystal's structure or ground state is in some doubt; see the notes after the results.", "values": {"mean_charges_e": {"Ba": 1.59, "Sr": 1.59, "Nb": 2.86, "O": -1.27}, "charges_of_unlike_sites_e": {"O1": -1.26, "O2": -1.3, "O3": -1.25}, "mean_basin_volumes_Å3": {"Ba": 24.0, "Sr": 15.9, "Nb": 8.8, "O": 15.2}}, "structure": {"cell": {"a": 6.128, "b": 6.188, "c": 10.579, "beta": 125.05}, "sites": [["Ba", "4e", 0.2586, 0.0324, 0.7489], ["Sr", "2a", 0, 0, 0], ["Nb", "2d", 0.5, 0, 0.5], ["O", "4e", 0.1991, 0.0246, 0.2776], ["O", "4e", 0.2842, 0.6938, 0.0383], ["O", "4e", 0.3561, 0.2453, 0.0464]], "relaxed_in": "r²SCAN", "starting_structure": "a calculated one from the Alexandria database"}, "ground_state": {"method": "r²SCAN", "program": "our DFT code", "energy_above_hull_meV_per_atom": 90, "magnetic_order": "ferromagnetic", "kind_of_order_is_decided_in_this_method": false}, "notes_on_the_results": {"notes": ["The remaining notes are on the crystal's structure and ground state.", "The magnetic order is undecided, since the lowest states are too close to rank with confidence.", "The crystal's carriers and moments are those of holes in its anions' p bands. A functional without exact exchange spreads such holes too far, and so can a hybrid on the same symmetric structure. A real crystal would probably trap them, on single anions or in bonds between two, and not be a magnetic metal."]}, "run_times": {"this_property": ["Our DFT code, r²SCAN single point with Bader charges (20 atoms, 280 k-points, spin-polarised): 71 s on 16 vCPUs (AMD EPYC)."]}}